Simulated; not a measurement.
{"formula": "RbPO2F2", "space_group": "Pnma", "property": "Bader charges", "method": {"name": "r²SCAN, with Bader's analysis of the density", "program": "our DFT code", "known_error": "In our tests on over 100 crystals, our DFT code's and VASP's mean charges of an element differed by 0.01 e in the median, and by about 0.3 e at most, in perchlorates, where our DFT code's match a calculation with all the electrons."}, "notes": ["A Bader charge is not an oxidation state: in a salt it's usually smaller, and in an alloy it also counts how the atoms share the space.", "Our own script averages the atoms' charges, and gives any maximum of the density on a bond between two like atoms of a non-metal or metalloid to those atoms.", "The remaining notes are on the crystal's structure and ground state.", "The gap in r²SCAN is typically 20 to 30% too narrow, by our tests."], "values": {"mean_charges_e": {"Rb": 0.92, "P": 3.87, "O": -1.55, "F": -0.85}, "mean_basin_volumes_Å3": {"Rb": 26.3, "P": 3.0, "O": 19.3, "F": 16.3}}, "structure": {"cell": {"a": 7.932, "b": 6.562, "c": 7.727}, "sites": [["Rb", "4c", 0.1347, 0.25, 0.1415], ["P", "4c", 0.117, 0.25, 0.6836], ["O", "8d", 0.1165, 0.0529, 0.7757], ["F", "4c", 0.2677, 0.25, 0.5506], ["F", "4c", 0.4712, 0.25, 0.955]], "relaxed_in": "r²SCAN", "starting_structure": "a measured one from the Crystallography Open Database"}, "ground_state": {"method": "r²SCAN", "program": "our DFT code", "energy_above_hull_meV_per_atom": 0, "magnetic_order": "none"}, "run_times": {"this_property": ["Our DFT code, r²SCAN single point with Bader charges (24 atoms, 96 k-points): 14 s on 16 vCPUs (AMD EPYC)."]}}